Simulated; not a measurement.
{"formula": "CaGaSb", "space_group": "Cmcm", "property": "electric field gradients and quadrupole couplings", "method": {"name": "r²SCAN+rVV10", "program": "dft", "known_error": "In our tests on 74 crystals, 83 quadrupole couplings of various elements lay typically 10% from the measured ones, and within 25% four times in five, though small ones can be far off."}, "notes": ["The gradients are for atoms at rest. Vzz is the tensor's principal value of largest size. A coupling is the size of eQVzz/h, for the isotope's tabulated quadrupole moment Q (Stone, IAEA, INDC(NDS)-0833, 2021).", "Spin–orbit coupling is left out, which can move the gradients at and beside Sb. In our tests it moved some heavy elements' by next to nothing, and Bi's in Bi₂Se₃ by over half."], "caution": "Some of these results are doubtful; see the notes after them.", "structure": {"cell": {"a": 4.217, "b": 16.481, "c": 4.688}, "sites": [["Ca", "4c", 0, 0.1652, 0.25], ["Ga", "4c", 0, 0.9678, 0.25], ["Sb", "4c", 0, 0.3596, 0.25]], "relaxed_in": "r²SCAN+rVV10", "starting_structure": "a calculated one from the Alexandria database"}, "values": {"sites": {"Ca": {"Vzz_1e21_V_per_m2": 0.83, "asymmetry": 0.47, "isotope": "43Ca", "quadrupole_coupling_size_MHz": 0.815, "highest_NQR_line_MHz": 0.171}, "Ga": {"Vzz_1e21_V_per_m2": 6.81, "asymmetry": 0.85, "isotope": "69Ga", "quadrupole_coupling_size_MHz": 28.2, "highest_NQR_line_MHz": 15.7}, "Sb": {"Vzz_1e21_V_per_m2": -19.4, "asymmetry": 0.3, "Vzz_axis": "along c", "isotope": "121Sb", "quadrupole_coupling_size_MHz": 255, "highest_NQR_line_MHz": 75.1}}}, "ground_state": {"method": "r²SCAN+rVV10", "program": "dft", "energy_above_hull_meV_per_atom": 0, "magnetic_order": "none"}, "notes_on_the_results": {"notes": ["By Löwdin's projections, Sb's p orbital along the axis of Vzz holds 1.48 electrons, and the two across it 1.21 each on average. These counts move charge from anions to cations, so they compare only between sites with like neighbours, and to about 0.03 electron. In our tests such counts followed large changes of a gradient, but not always those of about 10%.", "At Ca and Ga, a coarser mesh of k-points may change the gradient by up to a quarter, or by 0.04 × 10²¹ V/m² where it is small.", "Where the asymmetry is near 1, Vzz's sign and axis say little."]}, "run_times": {"this_property": ["r²SCAN+rVV10 single point with electric field gradients, 2 runs (6 atoms): 14 s (1,188 k-points) and 18 s (2,520 k-points) on 16 vCPUs (AMD EPYC).", "r²SCAN+rVV10 single point (6 atoms, 540 k-points): 25 s on 4 vCPUs (AMD EPYC).", "Together these used 10 vCPU-minutes."]}}